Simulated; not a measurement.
{"material": "RuO₂ on InAlAs₂(110)", "family": "semiconductors under one contact", "design": {"semiconductor": "InAlAs2", "face": "(110)", "contact": "RuO2"}, "name": "RuO₂ on InAlAs₂(110)", "semiconductor": "InAlAs2", "semiconductor_face": "(110)", "contact": "RuO2", "contact_structure": "rutile type", "contact_space_group": "P4_2/mnm", "spin": "none, so any magnetic order is left out", "terminating_element": null, "segregated_element": null, "method": "Periodic cells of alternating semiconductor and contact, each with two interfaces and its own orientation of the contact, which takes the strain. The learned potential PET-MAD chose each cell's endings and arrangement. Our DFT code then relaxed all but the semiconductor's middle in r²SCAN (PAW, 480 eV). A barrier joins r²SCAN's Fermi level to the bulk's HSE06 band edges through the electrostatic potential in that middle, with spin–orbit coupling in the valence edge. It and the interface energy are means of the cell's two interfaces. The interface energy is against the bulk semiconductor and the strained contact, whose strain energy is the learned potential's, at the chemical potentials given, which are in the middle of any range that is left free, and against the pure element for any added atoms. That with no reservoir has each cell at the potentials that favour it least, of those that the two crystals allow with the difference between the two mixed elements held as given. A relaxation has settled once its forces are under 0.12 eV/Å and the next step promises under 0.03 eV, or once they are under 0.35 eV/Å and two steps have gained under 0.03 eV.", "check_against_measurements": {"summary": "The calculated electron barriers were compared with 84 published values, for cleanly laid metals and a few silicides on 16 semiconductors, and their difference between two semiconductors under one contact was 0.42 eV off (root mean square), or 0.38 eV without two partly finished cases. Diamond, SiC, GaN and ZnO were then set aside, as their barriers had been 0.6 to 1.2 eV off in separate checks of changing the contact, and on the other eleven it was 0.30 eV off, against 0.58 eV for predicting none, with barriers that were 0.16 eV too low on average, and nearly 0.4 eV on ZnS, ZnTe and CdTe. The difference between two contacts on one III–V crystal was worse than predicting none, and so was that between two nitrides or other such compounds on Si or Ge. On Ge, counting a later comparison, six of the seven contacts that were calculated under 0.35 eV measure 0.49 to 0.60. The ordered alloys, InAs, GaSb, AlSb, AlP, BP, BAs, BeTe, CdSe, the polar faces of CdS, compound contacts on any of these but Si and Ge, hole barriers, interface energies and the effect of changing the face are unchecked.", "properties": {"electron barrier": {"bar": "missed, with an error in a change of 0.42 eV, against a bar of 0.40 and 1.50 for predicting no change, once two partly finished cases are counted", "least_change_taken_as_resolved": "0.45 eV"}}, "failed": {"a barrier's change between two contacts on one III–V crystal": "an error in a change of 0.22 eV, against a bar of 0.40 and 0.17 for predicting no change", "a barrier's change between two nitrides or other such compounds on Si or Ge": "an error in a change of 0.36 eV, against a bar of 0.40 and 0.26 for predicting no change"}}, "notes": ["arsenic's chemical potential is against its layers as r²SCAN relaxed them, which lie much further apart than in grey arsenic", "every interface is clean and at 0 K; the search lets the outer 3 to 4 Å of each crystal mix, which for a reactive metal can take up most or all of the contact, as that may be only 11 Å thick", "the search is short and can miss the lowest arrangement, and the barriers have no image lowering or band bending", "the k-mesh is shifted to leave out the zone's centre, so states at a band's very edge aren't sampled; a negative barrier means that the Fermi level lies in the band, and its size is rough", "VASP supplied the band edges' small steps from the k-mesh to the true extrema, and the spin–orbit shift", "the two mixed elements' chemical potentials differ as the energies of formation of InAs and AlAs do, or as nearly as the contact allows", "InAlAs₂ is an ordered crystal, which stands for the alloy with equal parts"], "caution": "Some of these results are doubtful; see the notes after them.", "electron_barrier_eV": 0.76, "hole_barrier_eV": 0.6, "hse06_band_gap_eV": 1.36, "interface_energy_J_per_m2": -2.87, "interface_energy_with_no_reservoir_J_per_m2": -1.56, "values_are": "means over the cells", "cells_without_a_result": 0, "barrier_standard_error_eV": 0.52, "barrier_standard_error_is": "from these cells' scatter", "chemical_potentials_against_the_elements_eV": {"In": -0.37, "Al": -0.85, "As": -0.37, "Ru": -1.77, "O": -0.89}, "cells": [{"contact_face": "(101)", "contact_strains_percent": [2.9, -2.4], "area_angstrom2": 98.1, "formula": "Al29As51In24O82Ru32", "electron_barrier_eV": 0.23, "hole_barrier_eV": 1.13, "interface_energy_J_per_m2": -2.73, "rough_electron_barriers_at_the_semiconductors_upper_and_lower_faces_from_the_field_in_its_middle_eV": [0.58, -0.12], "depth_of_the_deepest_atom_whose_bonding_differs_from_the_bulks_angstrom": 4.0, "k_mesh": [4, 2, 1], "largest_force_eV_per_angstrom": 0.111, "relaxation_settled": true, "thickest_mixed_layer_angstrom": 2.5, "contact_atoms": 114, "contact_atoms_over_3.6_angstrom_from_the_semiconductors": 45, "structure_from_the_learned_potential": {"lattice_angstrom": [[4.156, 5.901, 0.0], [-12.467, 5.901, 0.0], [-0.994, 0.159, 38.133]], "species": ["O", "O", "O", "O", "O", "O", "O", "O", "Ru", "Ru", "Ru", "Ru", "Ru", "Ru", "Ru", "Ru", "O", "O", "O", "O", "O", "O", "O", "O", "O", "O", "O", "O", "O", "O", "O", "Al", "Al", "Al", "As", "As", "As", "Al", "In", "O", "O", "As", "As", "As", "In", "In", "As", "In", "Al", "Al", "Al", "As", "Al", "As", "As", "As", "As", "As", "As", "As", "In", "In", "In", "In", "Al", "As", "Al", "As", "Al", "As", "Al", "As", "As", "As", "As", "As", "In", "In", "In", "In", "Al", "As", "Al", "As", "Al", "As", "Al", "As", "As", "As", "As", "As", "In", "In", "In", "In", "Al", "As", "Al", "As", "Al", "As", "Al", "As", "As", "As", "As", "As", "In", "In", "In", "In", "Al", "Al", "As", "As", "As", "Al", "Al", "As", "In", "In", "In", "As", "As", "In", "As", "As", "O", "As", "Al", "As", "Al", "As", "As", "Al", "Al", "O", "O", "O", "O", "O", "O", "O", "O", "O", "O", "O", "Al", "O", "O", "O", "O", "O", "Ru", "Ru", "Ru", "Ru", "Ru", "Ru", "Ru", "Ru", "O", "O", "O", "O", "O", "O", "O", "O", "O", "O", "O", "O", "O", "O", "O", "O", "Ru", "Ru", "Ru", "Ru", "Ru", "Ru", "Ru", "Ru", "O", "O", "O", "O", "O", "O", "O", "O", "O", "O", "O", "O", "O", "O", "O", "O", "Ru", "Ru", "Ru", "Ru", "Ru", "Ru", "Ru", "Ru", "O", "O", "O", "O", "O", "O", "O", "O"], "cartesian_positions_angstrom": [[-11.627, 5.983, -14.885], [-5.421, 2.988, -14.886], [-2.936, 4.204, -14.834], [-6.427, 7.448, -14.891], [-0.19, 4.447, -14.819], [-3.965, 8.699, -14.844], [2.286, 5.738, -14.814], [-9.101, 7.229, -14.757], [-6.781, 4.073, -14.156], [-1.609, 5.479, -14.099], [-0.528, 1.083, -14.081], [-4.713, 7.073, -14.115], [-9.894, 5.545, -14.089], [-3.745, 2.605, -14.074], [1.591, 4.113, -14.063], [-7.714, 8.575, -14.046], [-6.51, 9.864, -13.423], [-5.424, 5.388, -13.377], [-8.194, 5.037, -13.224], [-2.958, 6.647, -13.214], [0.886, 2.348, -13.184], [-9.144, 9.574, -13.151], [-1.996, 2.145, -13.126], [-0.372, 6.866, -13.06], [-1.365, 4.602, -12.212], [-3.836, 3.598, -12.176], [-2.311, 9.198, -12.209], [1.528, 5.035, -12.134], [-0.052, 0.358, -12.054], [-4.653, 7.919, -12.049], [-9.846, 6.37, -12.015], [-0.014, 5.674, -11.837], [-9.251, 10.655, -11.764], [-5.352, 4.676, -11.765], [-2.211, 3.134, -11.711], [-11.222, 7.414, -11.691], [-2.96, 7.621, -11.715], [-8.312, 5.481, -11.545], [-6.737, 8.024, -11.507], [-6.651, 5.77, -11.015], [-9.084, 10.01, -10.186], [-0.144, 4.881, -9.337], [-4.404, 4.571, -9.313], [-8.686, 4.439, -9.26], [1.816, 3.183, -9.313], [-2.194, 3.256, -8.918], [-6.74, 9.308, -8.914], [-2.337, 8.89, -9.003], [-8.023, 11.555, -7.358], [-8.306, 5.923, -7.288], [-4.278, 5.911, -7.26], [-10.345, 7.318, -7.4], [0.084, 5.972, -7.194], [-6.288, 7.371, -7.339], [-1.875, 1.226, -7.33], [-2.122, 7.125, -7.182], [-8.311, 4.554, -5.194], [-4.156, 4.554, -5.194], [-8.311, 10.455, -5.194], [0.0, 4.554, -5.194], [-6.233, 8.852, -5.194], [-6.233, 2.951, -5.194], [2.078, 2.951, -5.194], [-2.078, 2.951, -5.194], [-8.311, 5.901, -3.117], [-6.233, 7.249, -3.117], [-4.156, 5.901, -3.117], [-2.078, 7.249, -3.117], [4.156, 5.901, -3.117], [-10.389, 7.249, -3.117], [0.0, 5.901, -3.117], [-2.078, 1.348, -3.117], [-8.311, 4.554, -1.039], [-4.156, 4.554, -1.039], [-8.311, 10.455, -1.039], [0.0, 4.554, -1.039], [-6.233, 8.852, -1.039], [-6.233, 2.951, -1.039], [2.078, 2.951, -1.039], [-2.078, 2.951, -1.039], [-8.311, 5.901, 1.039], [-6.233, 7.249, 1.039], [-4.156, 5.901, 1.039], [-2.078, 7.249, 1.039], [4.156, 5.901, 1.039], [-10.389, 7.249, 1.039], [0.0, 5.901, 1.039], [-2.078, 1.348, 1.039], [-8.311, 4.554, 3.117], [-4.156, 4.554, 3.117], [-8.311, 10.455, 3.117], [0.0, 4.554, 3.117], [-6.233, 8.852, 3.117], [-6.233, 2.951, 3.117], [2.078, 2.951, 3.117], [-2.078, 2.951, 3.117], [-8.311, 5.901, 5.194], [-6.233, 7.249, 5.194], [-4.156, 5.901, 5.194], [-2.078, 7.249, 5.194], [4.156, 5.901, 5.194], [-10.389, 7.249, 5.194], [0.0, 5.901, 5.194], [-2.078, 1.348, 5.194], [-8.291, 4.559, 7.222], [-8.307, 10.434, 7.257], [-0.035, 4.59, 7.317], [-4.15, 4.567, 7.334], [-10.428, 8.884, 7.246], [-6.201, 8.86, 7.252], [-2.091, 2.957, 7.26], [-2.066, 8.841, 7.29], [-8.294, 5.949, 9.25], [-8.345, 11.763, 9.345], [-2.109, 1.306, 9.297], [-10.441, 7.234, 9.3], [-6.181, 7.223, 9.301], [-0.037, 5.88, 9.463], [-4.124, 5.884, 9.47], [-2.082, 7.267, 9.441], [1.976, 3.192, 11.095], [-6.369, 3.319, 11.168], [-6.08, 8.98, 11.196], [-8.369, 4.88, 11.36], [-8.285, 10.404, 11.392], [-1.972, 2.832, 11.407], [-4.072, 4.499, 11.623], [-0.109, 4.685, 11.651], [-5.555, 8.365, 13.069], [2.392, 6.774, 13.203], [-4.227, 5.38, 13.964], [-2.081, 7.956, 13.95], [-8.317, 10.937, 13.968], [-7.389, 6.466, 14.02], [-10.44, 8.359, 14.032], [-5.317, 9.607, 14.233], [0.296, 5.596, 14.313], [-6.621, 10.747, 14.382], [-0.497, 7.323, 14.425], [-9.011, 9.354, 14.445], [0.849, 3.646, 14.503], [-2.985, 6.54, 14.457], [-8.089, 4.871, 14.543], [-5.739, 5.971, 14.56], [-1.657, 2.01, 14.638], [-3.712, 4.215, 15.24], [-1.052, 4.77, 15.389], [-2.207, 8.879, 15.453], [-2.161, 3.402, 15.519], [-10.173, 7.416, 15.514], [-8.428, 11.807, 15.566], [-7.438, 7.373, 15.605], [1.296, 5.819, 15.8], [-4.947, 8.736, 15.728], [-10.837, 5.606, 16.372], [-4.634, 2.575, 16.378], [-1.396, 1.072, 16.469], [-8.73, 8.628, 16.44], [-2.517, 5.792, 16.445], [-7.746, 4.126, 16.458], [-5.666, 7.029, 16.476], [0.655, 4.117, 16.532], [-2.699, 2.514, 17.026], [-0.098, 2.424, 17.144], [-7.37, 9.868, 17.141], [-6.387, 5.383, 17.173], [-9.077, 5.25, 17.17], [2.38, 3.753, 17.27], [-1.188, 6.957, 17.24], [-3.944, 6.709, 17.247], [-10.87, 6.507, 18.135], [0.55, 4.986, 18.261], [-4.62, 3.573, 18.088], [-5.693, 7.958, 18.184], [3.047, 6.296, 18.254], [-2.143, 4.914, 18.193], [-3.2, 9.249, 18.212], [-8.382, 7.831, 18.196], [0.238, 1.698, 18.986], [-0.793, 6.156, 18.997], [-6.002, 4.624, 18.957], [-7.028, 9.105, 18.954], [2.312, 4.643, 19.029], [-2.874, 3.248, 18.963], [-3.948, 7.598, 18.994], [-9.115, 6.159, 18.938], [1.58, 2.981, 19.766], [0.554, 7.466, 19.714], [-4.67, 5.924, 19.734], [-5.684, 10.391, 19.699], [-1.132, 2.824, 19.759], [-2.187, 7.224, 19.771], [-7.364, 5.754, 19.735], [-8.385, 10.196, 19.767], [-9.15, 7.051, 20.717], [2.273, 5.588, 20.748], [-2.92, 4.086, 20.737], [-3.968, 8.519, 20.736], [-11.855, 6.858, 20.769], [-0.429, 5.379, 20.787], [-5.627, 3.873, 20.752], [-6.66, 8.352, 20.742], [-10.501, 8.136, 21.557], [0.898, 6.684, 21.529], [-4.3, 5.171, 21.522], [-5.322, 9.644, 21.496], [-8.441, 11.101, 21.522], [-1.16, 3.704, 21.545], [-2.223, 8.114, 21.519], [-7.397, 6.684, 21.488], [-9.184, 9.444, 22.252], [-1.918, 2.047, 22.317], [-2.947, 6.452, 22.295], [-8.132, 5.022, 22.244], [0.596, 3.331, 22.359], [-0.49, 7.734, 22.356], [-5.652, 6.316, 22.297], [-6.674, 10.769, 22.292]]}, "structure_relaxed_in_r2scan": {"lattice_angstrom": [[4.156, 5.901, 0.0], [-12.467, 5.901, 0.0], [-0.914, 0.32, 38.149]], "species": ["O", "O", "O", "O", "O", "O", "O", "O", "Ru", "Ru", "Ru", "Ru", "Ru", "Ru", "Ru", "Ru", "O", "O", "O", "O", "O", "O", "O", "O", "O", "O", "O", "O", "O", "O", "O", "Al", "Al", "Al", "As", "As", "As", "Al", "In", "O", "O", "As", "As", "As", "In", "In", "As", "In", "Al", "Al", "Al", "As", "Al", "As", "As", "As", "As", "As", "As", "As", "In", "In", "In", "In", "Al", "As", "Al", "As", "Al", "As", "Al", "As", "As", "As", "As", "As", "In", "In", "In", "In", "Al", "As", "Al", "As", "Al", "As", "Al", "As", "As", "As", "As", "As", "In", "In", "In", "In", "Al", "As", "Al", "As", "Al", "As", "Al", "As", "As", "As", "As", "As", "In", "In", "In", "In", "Al", "Al", "As", "As", "As", "Al", "Al", "As", "In", "In", "In", "As", "As", "In", "As", "As", "O", "As", "Al", "As", "Al", "As", "As", "Al", "Al", "O", "O", "O", "O", "O", "O", "O", "O", "O", "O", "O", "Al", "O", "O", "O", "O", "O", "Ru", "Ru", "Ru", "Ru", "Ru", "Ru", "Ru", "Ru", "O", "O", "O", "O", "O", "O", "O", "O", "O", "O", "O", "O", "O", "O", "O", "O", "Ru", "Ru", "Ru", "Ru", "Ru", "Ru", "Ru", "Ru", "O", "O", "O", "O", "O", "O", "O", "O", "O", "O", "O", "O", "O", "O", "O", "O", "Ru", "Ru", "Ru", "Ru", "Ru", "Ru", "Ru", "Ru", "O", "O", "O", "O", "O", "O", "O", "O"], "cartesian_positions_angstrom": [[-11.72, 5.789, -14.84], [-5.489, 2.843, -14.908], [-3.004, 4.077, -14.856], [-6.503, 7.298, -14.906], [-0.259, 4.334, -14.849], [-4.02, 8.575, -14.858], [2.215, 5.64, -14.827], [-9.212, 7.019, -14.767], [-6.829, 3.945, -14.187], [-1.672, 5.343, -14.114], [-0.585, 0.978, -14.09], [-4.777, 6.959, -14.148], [-9.99, 5.362, -14.052], [-3.802, 2.486, -14.088], [1.528, 4.026, -14.09], [-7.849, 8.308, -14.04], [-6.581, 9.676, -13.247], [-5.468, 5.259, -13.446], [-8.214, 4.973, -13.293], [-3.024, 6.526, -13.252], [0.802, 2.27, -13.223], [-9.212, 9.448, -13.212], [-2.042, 2.07, -13.136], [-0.402, 6.736, -13.131], [-1.394, 4.509, -12.206], [-3.864, 3.498, -12.187], [-2.308, 9.018, -12.273], [1.518, 4.933, -12.13], [-0.096, 0.289, -12.061], [-4.72, 7.822, -12.15], [-9.896, 6.306, -12.09], [-0.025, 5.575, -11.884], [-9.253, 10.549, -11.84], [-5.388, 4.527, -11.84], [-2.237, 3.045, -11.707], [-11.253, 7.348, -11.726], [-3.041, 7.501, -11.743], [-8.065, 5.99, -11.878], [-6.686, 8.343, -11.472], [-6.57, 5.592, -11.042], [-8.998, 9.802, -10.309], [-0.088, 4.86, -9.346], [-4.303, 4.615, -9.325], [-8.63, 4.62, -9.335], [1.879, 3.154, -9.32], [-2.137, 3.252, -8.872], [-6.612, 9.386, -8.881], [-2.333, 9.118, -8.926], [-8.028, 11.537, -7.394], [-8.294, 5.948, -7.287], [-4.232, 5.924, -7.268], [-10.353, 7.324, -7.365], [0.085, 5.988, -7.211], [-6.248, 7.394, -7.354], [-1.864, 1.225, -7.288], [-2.098, 7.188, -7.23], [-8.311, 4.554, -5.194], [-4.156, 4.554, -5.194], [-8.311, 10.455, -5.194], [0.0, 4.554, -5.194], [-6.233, 8.852, -5.194], [-6.233, 2.951, -5.194], [2.078, 2.951, -5.194], [-2.078, 2.951, -5.194], [-8.311, 5.901, -3.117], [-6.233, 7.249, -3.117], [-4.156, 5.901, -3.117], [-2.078, 7.249, -3.117], [4.156, 5.901, -3.117], [-10.389, 7.249, -3.117], [0.0, 5.901, -3.117], [-2.078, 1.348, -3.117], [-8.311, 4.554, -1.039], [-4.156, 4.554, -1.039], [-8.311, 10.455, -1.039], [0.0, 4.554, -1.039], [-6.233, 8.852, -1.039], [-6.233, 2.951, -1.039], [2.078, 2.951, -1.039], [-2.078, 2.951, -1.039], [-8.311, 5.901, 1.039], [-6.233, 7.249, 1.039], [-4.156, 5.901, 1.039], [-2.078, 7.249, 1.039], [4.156, 5.901, 1.039], [-10.389, 7.249, 1.039], [0.0, 5.901, 1.039], [-2.078, 1.348, 1.039], [-8.311, 4.554, 3.117], [-4.156, 4.554, 3.117], [-8.311, 10.455, 3.117], [0.0, 4.554, 3.117], [-6.233, 8.852, 3.117], [-6.233, 2.951, 3.117], [2.078, 2.951, 3.117], [-2.078, 2.951, 3.117], [-8.311, 5.901, 5.194], [-6.233, 7.249, 5.194], [-4.156, 5.901, 5.194], [-2.078, 7.249, 5.194], [4.156, 5.901, 5.194], [-10.389, 7.249, 5.194], [0.0, 5.901, 5.194], [-2.078, 1.348, 5.194], [-8.288, 4.551, 7.208], [-8.304, 10.43, 7.255], [-0.036, 4.575, 7.296], [-4.143, 4.561, 7.326], [-10.426, 8.876, 7.258], [-6.198, 8.854, 7.267], [-2.089, 2.94, 7.275], [-2.064, 8.834, 7.305], [-8.285, 5.946, 9.23], [-8.35, 11.748, 9.357], [-2.116, 1.29, 9.299], [-10.44, 7.224, 9.304], [-6.174, 7.218, 9.299], [-0.039, 5.847, 9.457], [-4.126, 5.875, 9.47], [-2.078, 7.258, 9.445], [1.986, 3.174, 11.118], [-6.378, 3.317, 11.188], [-6.08, 8.979, 11.195], [-8.367, 4.889, 11.337], [-8.27, 10.396, 11.401], [-1.997, 2.799, 11.423], [-4.078, 4.507, 11.623], [-0.127, 4.642, 11.628], [-5.486, 8.38, 13.054], [2.354, 6.756, 13.23], [-4.244, 5.392, 13.975], [-2.098, 7.971, 13.962], [-8.343, 10.954, 13.985], [-7.412, 6.486, 14.046], [-10.445, 8.35, 14.035], [-5.331, 9.618, 14.236], [0.278, 5.615, 14.342], [-6.643, 10.748, 14.376], [-0.514, 7.345, 14.446], [-9.034, 9.369, 14.46], [0.818, 3.6, 14.521], [-2.99, 6.546, 14.453], [-8.105, 4.894, 14.557], [-5.756, 5.992, 14.552], [-1.679, 1.997, 14.66], [-3.712, 4.211, 15.218], [-1.054, 4.771, 15.403], [-2.229, 8.897, 15.461], [-2.162, 3.408, 15.505], [-10.163, 7.421, 15.533], [-8.44, 11.816, 15.593], [-7.435, 7.398, 15.617], [1.292, 5.782, 15.835], [-4.97, 8.746, 15.738], [-10.841, 5.62, 16.37], [-4.637, 2.604, 16.376], [-1.424, 1.057, 16.495], [-8.736, 8.666, 16.441], [-2.514, 5.816, 16.444], [-7.762, 4.138, 16.464], [-5.661, 7.032, 16.48], [0.642, 4.091, 16.548], [-2.694, 2.527, 17.015], [-0.107, 2.404, 17.161], [-7.384, 9.902, 17.158], [-6.384, 5.392, 17.16], [-9.076, 5.274, 17.168], [2.37, 3.749, 17.301], [-1.166, 6.976, 17.232], [-3.932, 6.722, 17.261], [-10.864, 6.533, 18.149], [0.551, 4.992, 18.282], [-4.605, 3.609, 18.087], [-5.689, 7.973, 18.193], [3.031, 6.283, 18.284], [-2.122, 4.936, 18.185], [-3.202, 9.256, 18.22], [-8.366, 7.856, 18.2], [0.232, 1.674, 19.014], [-0.773, 6.197, 18.981], [-5.997, 4.628, 18.958], [-7.016, 9.146, 18.949], [2.305, 4.618, 19.066], [-2.844, 3.284, 18.943], [-3.947, 7.605, 18.997], [-9.098, 6.195, 18.926], [1.577, 2.966, 19.778], [0.586, 7.492, 19.692], [-4.66, 5.937, 19.719], [-5.672, 10.434, 19.685], [-1.105, 2.849, 19.756], [-2.173, 7.24, 19.762], [-7.343, 5.783, 19.717], [-8.387, 10.177, 19.802], [-9.157, 7.068, 20.725], [2.263, 5.574, 20.789], [-2.91, 4.118, 20.722], [-3.972, 8.532, 20.742], [-11.878, 6.831, 20.821], [-0.421, 5.42, 20.789], [-5.632, 3.877, 20.763], [-6.655, 8.372, 20.745], [-10.523, 8.112, 21.581], [0.919, 6.72, 21.53], [-4.294, 5.176, 21.517], [-5.316, 9.672, 21.492], [-8.453, 11.068, 21.578], [-1.144, 3.747, 21.537], [-2.221, 8.122, 21.529], [-7.386, 6.715, 21.475], [-9.191, 9.415, 22.314], [-1.894, 2.089, 22.303], [-2.95, 6.471, 22.279], [-8.125, 5.052, 22.22], [0.605, 3.362, 22.352], [-0.475, 7.758, 22.346], [-5.638, 6.339, 22.272], [-6.699, 10.707, 22.351]]}}, {"contact_face": "(100)", "contact_strains_percent": [6.9, -5.8], "area_angstrom2": 98.1, "formula": "Al29As52In24O87Ru35", "electron_barrier_eV": 1.28, "hole_barrier_eV": 0.08, "interface_energy_J_per_m2": -3.02, "rough_electron_barriers_at_the_semiconductors_upper_and_lower_faces_from_the_field_in_its_middle_eV": [1.47, 1.09], "k_mesh": [4, 2, 1], "largest_force_eV_per_angstrom": 0.137, "relaxation_settled": true, "thickest_mixed_layer_angstrom": 4.2, "contact_atoms": 122, "contact_atoms_over_3.6_angstrom_from_the_semiconductors": 47, "structure_from_the_learned_potential": {"lattice_angstrom": [[4.156, 5.901, 0.0], [-12.467, 5.901, 0.0], [3.79, -3.735, 40.614]], "species": ["O", "O", "O", "O", "O", "O", "O", "O", "O", "O", "O", "O", "O", "O", "Ru", "Ru", "Ru", "Ru", "Ru", "Ru", "Ru", "O", "O", "O", "O", "Al", "O", "Al", "O", "Al", "O", "O", "O", "O", "O", "O", "O", "As", "Al", "Al", "As", "O", "O", "As", "As", "As", "As", "In", "As", "In", "As", "In", "In", "Al", "Al", "Al", "Al", "As", "As", "As", "As", "As", "As", "As", "As", "In", "In", "In", "In", "Al", "As", "Al", "As", "Al", "As", "Al", "As", "As", "As", "As", "As", "In", "In", "In", "In", "Al", "As", "Al", "As", "Al", "As", "Al", "As", "As", "As", "As", "As", "In", "In", "In", "In", "Al", "As", "Al", "As", "Al", "As", "Al", "As", "As", "As", "As", "In", "As", "In", "In", "In", "As", "Al", "As", "Al", "Al", "As", "As", "Al", "In", "In", "In", "In", "O", "As", "As", "As", "As", "As", "O", "O", "As", "As", "Al", "O", "O", "O", "O", "O", "As", "O", "O", "O", "Al", "Al", "O", "Al", "O", "O", "O", "O", "Ru", "Ru", "Ru", "Ru", "Ru", "Ru", "Ru", "O", "O", "O", "O", "O", "O", "O", "O", "O", "O", "O", "O", "O", "O", "Ru", "Ru", "Ru", "Ru", "Ru", "Ru", "Ru", "O", "O", "O", "O", "O", "O", "O", "O", "O", "O", "O", "O", "O", "O", "Ru", "Ru", "Ru", "Ru", "Ru", "Ru", "Ru", "O", "O", "O", "O", "O", "O", "O", "O", "O", "O", "O", "O", "O", "O", "Ru", "Ru", "Ru", "Ru", "Ru", "Ru", "Ru"], "cartesian_positions_angstrom": [[-0.168, 5.306, -16.381], [-3.155, 4.463, -16.388], [2.794, 6.185, -16.352], [-10.883, 7.064, -16.352], [-4.918, 8.742, -16.389], [-6.165, 3.695, -16.35], [-7.891, 7.899, -16.34], [-8.526, 5.393, -15.877], [-2.591, 7.04, -15.851], [2.163, 3.666, -15.784], [-0.806, 2.821, -15.782], [-7.22, 10.256, -15.611], [-5.439, 6.066, -15.578], [0.44, 7.653, -15.51], [0.408, 4.1, -14.989], [-2.572, 3.322, -14.992], [-10.234, 5.924, -14.987], [3.325, 4.989, -14.967], [-1.597, 8.356, -14.97], [-7.401, 6.659, -14.957], [-4.206, 7.689, -14.95], [-1.424, 4.699, -14.082], [1.563, 5.435, -14.077], [-12.058, 6.275, -14.056], [-4.389, 3.688, -14.064], [-6.839, 9.443, -14.006], [-9.114, 7.166, -14.014], [-5.088, 5.264, -13.989], [-6.078, 7.877, -13.997], [0.781, 6.968, -13.808], [-6.84, 5.179, -13.547], [-5.409, 10.406, -13.519], [-8.49, 9.615, -13.45], [-1.983, 2.09, -13.399], [-3.69, 6.267, -13.413], [1.008, 2.913, -13.372], [-0.981, 7.114, -13.353], [-3.743, 9.573, -13.268], [-0.25, 1.713, -13.079], [-9.739, 8.456, -12.922], [-2.024, 5.75, -12.777], [-0.274, 1.27, -11.346], [-9.676, 8.131, -11.254], [3.274, 5.501, -11.178], [0.957, 6.262, -10.825], [-4.171, 4.733, -9.586], [-8.341, 4.78, -9.578], [-10.528, 8.626, -9.534], [-0.038, 4.491, -9.372], [-2.464, 2.74, -9.496], [-8.538, 10.401, -9.021], [-6.271, 3.371, -8.955], [-6.208, 9.249, -8.936], [-4.106, 5.822, -7.366], [-8.332, 5.861, -7.343], [0.051, 5.854, -7.292], [-8.336, 11.896, -7.155], [-10.395, 7.235, -7.304], [-2.048, 7.225, -7.328], [-6.219, 7.208, -7.316], [-2.079, 1.394, -7.261], [-8.311, 4.554, -5.194], [-4.156, 4.554, -5.194], [-8.311, 10.455, -5.194], [0.0, 4.554, -5.194], [-6.233, 8.852, -5.194], [-6.233, 2.951, -5.194], [2.078, 2.951, -5.194], [-2.078, 2.951, -5.194], [-8.311, 5.901, -3.117], [-6.233, 7.249, -3.117], [-4.156, 5.901, -3.117], [-2.078, 7.249, -3.117], [4.156, 5.901, -3.117], [-10.389, 7.249, -3.117], [0.0, 5.901, -3.117], [-2.078, 1.348, -3.117], [-8.311, 4.554, -1.039], [-4.156, 4.554, -1.039], [-8.311, 10.455, -1.039], [0.0, 4.554, -1.039], [-6.233, 8.852, -1.039], [-6.233, 2.951, -1.039], [2.078, 2.951, -1.039], [-2.078, 2.951, -1.039], [-8.311, 5.901, 1.039], [-6.233, 7.249, 1.039], [-4.156, 5.901, 1.039], [-2.078, 7.249, 1.039], [4.156, 5.901, 1.039], [-10.389, 7.249, 1.039], [0.0, 5.901, 1.039], [-2.078, 1.348, 1.039], [-8.311, 4.554, 3.117], [-4.156, 4.554, 3.117], [-8.311, 10.455, 3.117], [0.0, 4.554, 3.117], [-6.233, 8.852, 3.117], [-6.233, 2.951, 3.117], [2.078, 2.951, 3.117], [-2.078, 2.951, 3.117], [-8.311, 5.901, 5.194], [-6.233, 7.249, 5.194], [-4.156, 5.901, 5.194], [-2.078, 7.249, 5.194], [4.156, 5.901, 5.194], [-10.389, 7.249, 5.194], [0.0, 5.901, 5.194], [-2.078, 1.348, 5.194], [-4.174, 4.543, 7.25], [0.013, 4.558, 7.27], [-8.329, 10.48, 7.27], [-6.146, 9.002, 7.141], [-8.287, 4.721, 7.379], [-2.086, 2.959, 7.265], [-2.162, 8.891, 7.272], [-10.383, 8.834, 7.297], [-6.149, 7.279, 9.096], [-4.172, 5.858, 9.368], [-2.075, 7.179, 9.298], [-8.388, 11.795, 9.404], [0.011, 5.826, 9.432], [-10.457, 7.219, 9.363], [-2.133, 1.38, 9.379], [-8.254, 6.173, 9.814], [-6.639, 9.035, 10.943], [-2.123, 3.434, 11.024], [-1.948, 8.849, 11.288], [-10.418, 8.965, 11.305], [-7.94, 7.197, 11.422], [-8.503, 4.301, 11.463], [-4.281, 4.766, 11.579], [-8.469, 10.707, 11.59], [0.017, 4.709, 11.637], [-8.454, 6.415, 12.925], [-2.2, 7.573, 12.979], [-10.041, 7.415, 13.048], [-3.596, 7.914, 13.887], [-1.319, 1.117, 14.366], [-10.675, 7.368, 14.717], [0.271, 0.59, 14.926], [1.821, 5.666, 14.94], [-1.065, 4.774, 14.977], [-2.83, 9.07, 15.073], [-4.08, 4.047, 15.097], [-7.707, 8.288, 15.111], [-9.708, 5.932, 15.328], [-6.01, 8.406, 15.347], [-3.47, 6.629, 15.453], [-2.702, 5.022, 15.55], [0.181, 5.841, 15.584], [1.411, 2.951, 15.601], [-5.737, 4.273, 15.653], [-1.703, 2.163, 15.771], [-6.518, 5.806, 15.766], [-0.605, 7.361, 15.788], [-8.199, 9.865, 15.816], [-0.412, 3.48, 16.564], [2.502, 4.395, 16.619], [-3.483, 2.727, 16.653], [-7.081, 11.345, 16.67], [-8.327, 6.332, 16.708], [-2.361, 7.867, 16.718], [-5.304, 7.135, 16.731], [-2.302, 4.322, 17.216], [0.606, 5.128, 17.224], [-5.346, 3.488, 17.31], [3.618, 5.722, 17.51], [-10.078, 6.745, 17.545], [-4.091, 8.402, 17.526], [-6.998, 7.456, 17.643], [-6.448, 10.097, 17.987], [-4.675, 5.866, 18.043], [-7.653, 5.049, 18.061], [0.086, 2.412, 18.048], [-9.441, 9.178, 18.061], [-2.913, 1.614, 18.075], [-1.753, 6.731, 18.127], [-5.901, 4.64, 18.947], [-1.134, 1.152, 18.904], [-2.935, 5.433, 18.934], [-4.699, 9.674, 18.901], [-10.638, 7.951, 18.957], [0.025, 6.275, 18.943], [-7.647, 8.812, 18.92], [-8.835, 7.542, 19.795], [-4.13, 4.114, 19.733], [-5.867, 8.4, 19.79], [-11.834, 6.655, 19.78], [-1.159, 4.949, 19.735], [-2.924, 9.233, 19.769], [1.796, 5.784, 19.742], [-6.466, 5.853, 20.331], [-1.724, 2.429, 20.281], [-3.511, 6.669, 20.317], [-9.456, 5.014, 20.299], [1.227, 3.288, 20.324], [-0.541, 7.492, 20.328], [-8.266, 10.056, 20.289], [-8.253, 6.275, 21.165], [-3.507, 2.883, 21.136], [-5.281, 7.134, 21.172], [-7.077, 11.317, 21.164], [-0.546, 3.72, 21.144], [-2.331, 7.971, 21.153], [2.419, 4.57, 21.161], [-7.058, 7.55, 22.01], [-2.324, 4.164, 21.97], [-4.092, 8.407, 22.019], [-10.031, 6.694, 22.01], [0.639, 5.015, 22.007], [-5.28, 3.332, 22.012], [3.601, 5.848, 21.996], [-7.666, 5.027, 22.556], [-2.886, 1.669, 22.55], [-4.673, 5.876, 22.566], [-6.494, 10.078, 22.567], [0.051, 2.474, 22.54], [-1.75, 6.705, 22.525], [-9.423, 9.235, 22.572], [-5.886, 4.593, 23.402], [-1.12, 1.178, 23.366], [-2.9, 5.381, 23.343], [-4.714, 9.655, 23.407], [-10.632, 7.934, 23.379], [0.039, 6.302, 23.362], [-7.653, 8.755, 23.396]]}, "structure_relaxed_in_r2scan": {"lattice_angstrom": [[4.156, 5.901, 0.0], [-12.467, 5.901, 0.0], [3.79, -3.758, 40.554]], "species": ["O", "O", "O", "O", "O", "O", "O", "O", "O", "O", "O", "O", "O", "O", "Ru", "Ru", "Ru", "Ru", "Ru", "Ru", "Ru", "O", "O", "O", "O", "Al", "O", "Al", "O", "Al", "O", "O", "O", "O", "O", "O", "O", "As", "Al", "Al", "As", "O", "O", "As", "As", "As", "As", "In", "As", "In", "As", "In", "In", "Al", "Al", "Al", "Al", "As", "As", "As", "As", "As", "As", "As", "As", "In", "In", "In", "In", "Al", "As", "Al", "As", "Al", "As", "Al", "As", "As", "As", "As", "As", "In", "In", "In", "In", "Al", "As", "Al", "As", "Al", "As", "Al", "As", "As", "As", "As", "As", "In", "In", "In", "In", "Al", "As", "Al", "As", "Al", "As", "Al", "As", "As", "As", "As", "In", "As", "In", "In", "In", "As", "Al", "As", "Al", "Al", "As", "As", "Al", "In", "In", "In", "In", "O", "As", "As", "As", "As", "As", "O", "O", "As", "As", "Al", "O", "O", "O", "O", "O", "As", "O", "O", "O", "Al", "Al", "O", "Al", "O", "O", "O", "O", "Ru", "Ru", "Ru", "Ru", "Ru", "Ru", "Ru", "O", "O", "O", "O", "O", "O", "O", "O", "O", "O", "O", "O", "O", "O", "Ru", "Ru", "Ru", "Ru", "Ru", "Ru", "Ru", "O", "O", "O", "O", "O", "O", "O", "O", "O", "O", "O", "O", "O", "O", "Ru", "Ru", "Ru", "Ru", "Ru", "Ru", "Ru", "O", "O", "O", "O", "O", "O", "O", "O", "O", "O", "O", "O", "O", "O", "Ru", "Ru", "Ru", "Ru", "Ru", "Ru", "Ru"], "cartesian_positions_angstrom": [[-0.166, 5.318, -16.344], [-3.158, 4.454, -16.341], [2.818, 6.18, -16.331], [-10.886, 7.059, -16.32], [-4.928, 8.75, -16.359], [-6.15, 3.691, -16.32], [-7.876, 7.896, -16.305], [-8.5, 5.392, -15.86], [-2.618, 7.057, -15.801], [2.191, 3.679, -15.747], [-0.792, 2.837, -15.745], [-7.191, 10.294, -15.572], [-5.44, 6.067, -15.552], [0.486, 7.636, -15.458], [0.402, 4.13, -14.963], [-2.588, 3.321, -14.959], [-10.22, 5.952, -14.95], [3.348, 5.008, -14.943], [-1.596, 8.356, -14.944], [-7.41, 6.655, -14.913], [-4.231, 7.68, -14.93], [-1.436, 4.675, -14.059], [1.581, 5.431, -14.089], [-12.059, 6.295, -14.023], [-4.394, 3.688, -14.013], [-6.828, 9.45, -13.965], [-9.121, 7.171, -13.96], [-5.091, 5.259, -13.955], [-6.104, 7.876, -13.969], [0.782, 6.937, -13.712], [-6.845, 5.183, -13.547], [-5.395, 10.407, -13.521], [-8.495, 9.609, -13.453], [-1.983, 2.084, -13.384], [-3.684, 6.259, -13.395], [0.997, 2.929, -13.366], [-1.01, 7.09, -13.371], [-3.705, 9.524, -13.297], [-0.249, 1.735, -13.029], [-9.757, 8.485, -12.889], [-2.043, 5.741, -12.755], [-0.28, 1.34, -11.286], [-9.701, 8.141, -11.232], [3.331, 5.534, -11.155], [0.98, 6.242, -10.854], [-4.176, 4.704, -9.592], [-8.339, 4.785, -9.572], [-10.526, 8.664, -9.49], [-0.054, 4.506, -9.4], [-2.418, 2.748, -9.536], [-8.508, 10.396, -9.03], [-6.278, 3.351, -8.954], [-6.176, 9.205, -8.961], [-4.121, 5.804, -7.367], [-8.35, 5.852, -7.331], [0.042, 5.856, -7.297], [-8.35, 11.9, -7.152], [-10.404, 7.24, -7.292], [-2.062, 7.216, -7.326], [-6.229, 7.196, -7.309], [-2.092, 1.408, -7.278], [-8.311, 4.554, -5.194], [-4.156, 4.554, -5.194], [-8.311, 10.455, -5.194], [0.0, 4.554, -5.194], [-6.233, 8.852, -5.194], [-6.233, 2.951, -5.194], [2.078, 2.951, -5.194], [-2.078, 2.951, -5.194], [-8.311, 5.901, -3.117], [-6.233, 7.249, -3.117], [-4.156, 5.901, -3.117], [-2.078, 7.249, -3.117], [4.156, 5.901, -3.117], [-10.389, 7.249, -3.117], [0.0, 5.901, -3.117], [-2.078, 1.348, -3.117], [-8.311, 4.554, -1.039], [-4.156, 4.554, -1.039], [-8.311, 10.455, -1.039], [0.0, 4.554, -1.039], [-6.233, 8.852, -1.039], [-6.233, 2.951, -1.039], [2.078, 2.951, -1.039], [-2.078, 2.951, -1.039], [-8.311, 5.901, 1.039], [-6.233, 7.249, 1.039], [-4.156, 5.901, 1.039], [-2.078, 7.249, 1.039], [4.156, 5.901, 1.039], [-10.389, 7.249, 1.039], [0.0, 5.901, 1.039], [-2.078, 1.348, 1.039], [-8.311, 4.554, 3.117], [-4.156, 4.554, 3.117], [-8.311, 10.455, 3.117], [0.0, 4.554, 3.117], [-6.233, 8.852, 3.117], [-6.233, 2.951, 3.117], [2.078, 2.951, 3.117], [-2.078, 2.951, 3.117], [-8.311, 5.901, 5.194], [-6.233, 7.249, 5.194], [-4.156, 5.901, 5.194], [-2.078, 7.249, 5.194], [4.156, 5.901, 5.194], [-10.389, 7.249, 5.194], [0.0, 5.901, 5.194], [-2.078, 1.348, 5.194], [-4.163, 4.532, 7.258], [0.007, 4.552, 7.282], [-8.34, 10.477, 7.28], [-6.158, 9.016, 7.124], [-8.281, 4.711, 7.38], [-2.082, 2.942, 7.275], [-2.148, 8.889, 7.261], [-10.39, 8.83, 7.287], [-6.151, 7.248, 9.052], [-4.163, 5.842, 9.376], [-2.084, 7.196, 9.304], [-8.376, 11.789, 9.41], [-0.008, 5.822, 9.433], [-10.45, 7.225, 9.367], [-2.134, 1.366, 9.404], [-8.252, 6.153, 9.805], [-6.68, 8.986, 10.914], [-2.137, 3.396, 11.058], [-1.944, 8.855, 11.294], [-10.468, 9.0, 11.274], [-7.891, 7.129, 11.414], [-8.538, 4.265, 11.456], [-4.276, 4.775, 11.612], [-8.465, 10.674, 11.59], [-0.019, 4.725, 11.661], [-8.469, 6.379, 12.905], [-2.202, 7.555, 13.001], [-10.026, 7.412, 13.034], [-3.59, 7.935, 13.891], [-1.327, 1.137, 14.331], [-10.69, 7.395, 14.688], [0.252, 0.64, 14.904], [1.856, 5.681, 14.96], [-1.058, 4.795, 15.003], [-2.805, 9.065, 15.089], [-4.066, 4.057, 15.121], [-7.669, 8.315, 15.099], [-9.722, 5.99, 15.333], [-5.994, 8.457, 15.425], [-3.51, 6.646, 15.482], [-2.703, 5.057, 15.54], [0.203, 5.853, 15.568], [1.427, 2.968, 15.614], [-5.727, 4.288, 15.642], [-1.712, 2.182, 15.758], [-6.528, 5.812, 15.762], [-0.582, 7.374, 15.784], [-8.177, 9.879, 15.785], [-0.421, 3.47, 16.557], [2.518, 4.401, 16.6], [-3.477, 2.719, 16.656], [-7.071, 11.329, 16.709], [-8.345, 6.289, 16.729], [-2.34, 7.86, 16.726], [-5.312, 7.104, 16.739], [-2.335, 4.326, 17.204], [0.597, 5.115, 17.207], [-5.364, 3.507, 17.306], [3.617, 5.748, 17.49], [-10.084, 6.744, 17.575], [-4.081, 8.374, 17.511], [-7.035, 7.456, 17.649], [-6.458, 10.083, 18.003], [-4.674, 5.871, 18.047], [-7.643, 5.051, 18.071], [0.082, 2.431, 18.036], [-9.438, 9.187, 18.042], [-2.905, 1.628, 18.072], [-1.738, 6.72, 18.118], [-5.887, 4.632, 18.955], [-1.129, 1.161, 18.899], [-2.925, 5.429, 18.928], [-4.693, 9.654, 18.874], [-10.645, 7.962, 18.948], [0.034, 6.266, 18.932], [-7.658, 8.811, 18.922], [-8.838, 7.538, 19.795], [-4.12, 4.105, 19.725], [-5.848, 8.379, 19.775], [-11.825, 6.653, 19.778], [-1.142, 4.924, 19.721], [-2.917, 9.213, 19.75], [1.812, 5.772, 19.73], [-6.47, 5.841, 20.32], [-1.724, 2.41, 20.275], [-3.501, 6.657, 20.303], [-9.44, 4.995, 20.276], [1.232, 3.283, 20.309], [-0.541, 7.478, 20.305], [-8.264, 10.048, 20.282], [-8.25, 6.261, 21.155], [-3.51, 2.868, 21.124], [-5.279, 7.125, 21.157], [-7.068, 11.311, 21.147], [-0.543, 3.707, 21.135], [-2.328, 7.962, 21.134], [2.417, 4.567, 21.155], [-7.071, 7.559, 21.989], [-2.337, 4.161, 21.955], [-4.095, 8.409, 22.003], [-10.032, 6.691, 22.002], [0.633, 5.011, 22.001], [-5.283, 3.334, 21.996], [3.61, 5.846, 21.982], [-7.659, 5.023, 22.542], [-2.893, 1.655, 22.524], [-4.678, 5.873, 22.547], [-6.49, 10.081, 22.544], [0.046, 2.471, 22.519], [-1.752, 6.7, 22.503], [-9.428, 9.237, 22.573], [-5.875, 4.573, 23.386], [-1.124, 1.165, 23.341], [-2.894, 5.365, 23.328], [-4.706, 9.647, 23.397], [-10.63, 7.911, 23.362], [0.041, 6.277, 23.347], [-7.647, 8.754, 23.381]]}}], "notes_on_the_results": {"notes": ["at electron barriers under 0.08 eV the Fermi level is inside r²SCAN's own conduction band, whose electrons may hold the barrier up", "at hole barriers under 0.09 eV the Fermi level is inside r²SCAN's own valence band, whose holes may hold the barrier up", "in all of its cells the two crystals have mixed, so the interface isn't abrupt: the barrier there is that of the mixed layer found, and not of the contact's own crystal and face, and the interface energy includes the heat of that reaction, as far as this thin cell and short search let it go", "the search could add or remove atoms at the chemical potentials given, as if from a reservoir, and the interface energy includes what that gained; had the two crystals been their only source, with pure elements left over or the alloy's proportions shifted, the same cells would give −1.56 J/m², or less if those elements reacted in turn"]}, "run_times": ["structure search with the learned potential PET-MAD, 7 runs (117 to 227 atoms): 692 to 1,706 s each on 16 vCPUs (AMD EPYC).", "r²SCAN relaxation in our DFT code, 2 runs (218 to 227 atoms): 573 to 765 s each on 16 vCPUs (AMD EPYC).", "r²SCAN single point in our DFT code (218 atoms): 374 s on 60 vCPUs (AMD EPYC).", "r²SCAN single point in our DFT code (227 atoms): 251 s on 60 vCPUs (Intel Xeon)."]}